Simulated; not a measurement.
{"formula": "Pt2AuIn2", "space_group": "P4/mbm", "property": "Bader charges", "method": {"name": "r²SCAN, with Bader's analysis of the density", "program": "our DFT code", "known_error": "In our tests on over 100 crystals, our DFT code's and VASP's mean charges of an element differed by 0.01 e in the median, and by about 0.3 e at most, in perchlorates, where our DFT code's match a calculation with all the electrons."}, "notes": ["A Bader charge is not an oxidation state: in a salt it's usually smaller, and in an alloy it also counts how the atoms share the space.", "Our own script averages the atoms' charges, and gives any maximum of the density on a bond between two like atoms of a non-metal or metalloid to those atoms.", "Electrons between the atoms, as in an electride, count as an atom's unless the density has a maximum there.", "The values leave out spin–orbit coupling."], "values": {"mean_charges_e": {"Pt": -0.82, "Au": -0.28, "In": 0.96}, "mean_basin_volumes_Å3": {"Pt": 20.4, "Au": 21.6, "In": 15.2}}, "structure": {"cell": {"a": 7.34, "c": 3.444}, "sites": [["Pt", "4g", 0.1404, 0.6404, 0], ["Au", "2a", 0, 0, 0], ["In", "4h", 0.34, 0.84, 0.5]], "relaxed_in": "r²SCAN", "starting_structure": "a calculated one from the Alexandria database"}, "ground_state": {"method": "r²SCAN", "program": "our DFT code", "energy_above_hull_meV_per_atom": 69, "magnetic_order": "none"}, "run_times": {"this_property": ["Our DFT code, r²SCAN single point with Bader charges (10 atoms, 450 k-points): 29 s on 4 vCPUs (AMD EPYC)."]}}